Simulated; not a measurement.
{"formula": "Au2PbBi", "space_group": "Amm2", "property": "Bader charges", "method": {"name": "r²SCAN, with Bader's analysis of the density", "program": "our DFT code", "known_error": "In our tests on over 100 crystals, our DFT code's and VASP's mean charges of an element differed by 0.01 e in the median, and by about 0.3 e at most, in perchlorates, where our DFT code's match a calculation with all the electrons."}, "notes": ["A Bader charge is not an oxidation state: in a salt it's usually smaller, and in an alloy it also counts how the atoms share the space.", "Our own script averages the atoms' charges, and gives any maximum of the density on a bond between two like atoms of a non-metal or metalloid to those atoms.", "Electrons between the atoms, as in an electride, count as an atom's unless the density has a maximum there.", "The values leave out spin–orbit coupling."], "structure": {"cell": {"a": 4.219, "b": 4.167, "c": 11.066}, "sites": [["Au", "2a", 0, 0, 0], ["Au", "2b", 0.5, 0, 0.1809], ["Pb", "2a", 0, 0, 0.735], ["Bi", "2b", 0.5, 0, 0.4455]], "relaxed_in": "r²SCAN", "starting_structure": "a calculated one, made by putting other elements into a structure from the Materials Project or the Crystallography Open Database and relaxing it with the learned potential PET-OMat"}, "values": {"mean_charges_e": {"Au": -0.57, "Pb": 0.61, "Bi": 0.53}, "mean_basin_volumes_Å3": {"Au": 23.8, "Pb": 24.0, "Bi": 25.7}}, "ground_state": {"method": "r²SCAN", "program": "our DFT code", "energy_above_hull_meV_per_atom": 19, "magnetic_order": "none"}, "notes_on_the_results": {"notes": ["The remaining notes are on the crystal's structure and ground state.", "The crystal lies 19 meV per atom above another structure of this formula, one from OQMD in space group P-6m2."]}, "run_times": {"this_property": ["Our DFT code, r²SCAN single point with Bader charges (4 atoms, 2,160 k-points): 32 s on 4 vCPUs (AMD EPYC)."]}}